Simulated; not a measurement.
{"formula": "PtIn6Ge2O9", "space_group": "Fm-3m", "property": "point defect", "of": {"defect": "In on Pt's site"}, "method": {"name": "DD-RSH-CAM supercell at one k-point, with the atoms held where r²SCAN left them after a search in PBEsol, and corrected for its size", "program": "VASP 6.6.1, with our DFT code for the band gap and the permittivities, and pydefect 0.10.1 for the correction"}, "notes": ["Each charge's spin was chosen at a k-point that splits degenerate levels, and in PBEsol unless another came close there, so a higher one may be the true one. This In has no valence electron left to give once the defect's charge is −1, so at +3 the further holes are on the host's atoms. Only the nearest neighbours are listed, so longer bonds may be left out.", "The remaining notes are on the crystal's structure and ground state.", "The gap of an oxide of Zn, Cd, In or tetravalent Sn in r²SCAN is often half the real one."], "caution": "Some of these results are doubtful; see the notes after them.", "values": {"host_band_gap_eV": 2.84, "stable_charges": [3, 2, 1, 0, -1], "transition_levels": [{"charges": "+3/+2", "above_valence_band_eV": 1.47, "below_conduction_band_eV": 1.37}, {"charges": "+2/+1", "above_valence_band_eV": 1.53, "below_conduction_band_eV": 1.31}, {"charges": "+1/0", "above_valence_band_eV": 2.02, "below_conduction_band_eV": 0.82}, {"charges": "0/-1", "above_valence_band_eV": 2.09, "below_conduction_band_eV": 0.75}]}, "structure": {"cell": {"a": 10.1}, "sites": [["Pt", "4a", 0, 0, 0], ["In", "24e", 0.2615, 0, 0], ["Ge", "8c", 0.25, 0.25, 0.25], ["O", "4b", 0.5, 0.5, 0.5], ["O", "32f", 0.3504, 0.3504, 0.3504]], "relaxed_in": "r²SCAN", "starting_structure": "a measured one from the Crystallography Open Database"}, "ground_state": {"method": "r²SCAN", "program": "our DFT code", "energy_above_hull_meV_per_atom": 0, "magnetic_order": "none"}, "notes_on_the_results": {"notes": ["Charges from +3 to −1 were calculated, in a supercell of 72 atoms whose images lie 10.1 Å apart. There, at one mean-value k-point, away from Γ, VASP relaxed 14 defect structures with PBEsol, and then, with r²SCAN, the best at each charge that the defect held. A relaxation stops, often at its first step in the second functional, once it is predicted to gain under 4 meV more in the first or 8 meV in the second, and that gain is counted. One that runs out of steps may have up to 50 meV left. The size correction (after Kumagai and Oba) uses a static permittivity of 18.4.", "VASP then ran DD-RSH-CAM on five of the defect's structures and on the perfect cell, with the atoms held. Those are the states that were stable in r²SCAN or might become so, and the hybrid hasn't tested any other charge. The valence-band top is the perfect cell's highest level, moved by r²SCAN's step from its k-point to the true top, and the gap of 2.8 eV is DD-RSH-CAM's by our DFT code. These values leave out spin–orbit coupling, which narrows the ground state's gap by 0.09 eV. DD-RSH-CAM's share of exact exchange falls from 100% at short range to 16% at long range, which is the inverse of the crystal's electronic permittivity, and is half way between at 0.4 Å. Where a band edge is made of d levels whose shell isn't full, DD-RSH-CAM's gap can be far too wide: by 1 to 3 eV in the monoxides from MnO to NiO (Liu et al., 2020, J. Phys.: Condens. Matter 32, 015502). In our tests it is 0.7 eV too wide in TiO₂, whose shell is empty, and in LiCoO₂, whose cobalt has no moment, it is 6.5 eV where HSE06 gives 4.2.", "As the Fermi level rises through the gap, the defect's charge goes from +3 to +2, then +1, then 0, then −1. (+3/+2) lies 1.47 eV above the valence-band top and 1.37 eV below the conduction-band bottom. (+2/+1) lies 1.53 eV above the valence-band top and 1.31 eV below the conduction-band bottom. (+1/0) lies 2.02 eV above the valence-band top and 0.82 eV below the conduction-band bottom. (0/−1) lies 2.09 eV above the valence-band top and 0.75 eV below the conduction-band bottom.", "Counting from the valence-band top, the study from r²SCAN's energies, in HSE06's gap of 2.5 eV, has (+3/+2) at 1.26 eV; (+2/+1) at 1.37 eV; (+1/0) at 1.86 eV; (0/−1) at 1.99 eV. That puts (+3/+2) 1.29 eV, (+2/+1) 1.17 eV, (+1/0) 0.69 eV and (0/−1) 0.55 eV below HSE06's conduction-band bottom.", "At a charge of −1, it has 6 In at 2.78 Å, where Pt had 6 In at 2.64 Å. At a charge of 0, with one unpaired electron and 46% of the atoms' spin on two In, it has 6 In at 2.80 Å, where Pt had 6 In at 2.64 Å. At a charge of +1, with two unpaired electrons and 67% of the atoms' spin on six In, it has 6 In at 2.80 Å, where Pt had 6 In at 2.64 Å. At a charge of +2, with one unpaired electron and 65% of the atoms' spin on four In, it has 6 In at 2.82 Å, where Pt had 6 In at 2.64 Å. At a charge of +3, it has 6 In at 2.83 Å, where Pt had 6 In at 2.64 Å.", "The charges +2 and 0 are stable by 0.03 eV at most, which is within this method's error, so they may not all be stable."], "on_the_method": {"known_error": "This sort of defect wasn't checked systematically, but donors' levels deeper than 0.1 eV were 0.4 eV from measured ones on average, and anion vacancies' 0.2 eV."}}, "run_times": {"this_property": ["Our DFT code, r²SCAN DFPT permittivity and Born charges with their ground state (18 atoms, 4×4×4 k-mesh, further k-points of its own for the field's response): 20 s on 16 vCPUs (AMD EPYC).", "Our DFT code, RPA@r²SCAN dielectric matrix at one q-point with its ground state (18 atoms, 4 k-points, 1,074 empty bands, 150 eV screening cutoff): 24 s on 16 vCPUs (AMD EPYC).", "Our DFT code, DD-RSH-CAM single point (18 atoms, 4×4×4 k-mesh): 41 s on 16 vCPUs (AMD EPYC).", "Our DFT code, DD-RSH-CAM's screened stand-in single point with band energies (18 atoms, 4×4×4 k-mesh, bands at 1 k-point): 53 s on 16 vCPUs (AMD EPYC).", "Our DFT code, r²SCAN single point (18 atoms, 4×4×4 k-mesh): 7 s on 4 vCPUs (AMD EPYC 9R45).", "Our DFT code, HSE06 single point with band energies (18 atoms, 4×4×4 k-mesh, bands at 1 k-point): 59 s on 16 vCPUs (AMD EPYC).", "Our DFT code, r²SCAN single point with band energies (18 atoms, 4×4×4 k-mesh, bands at 4 k-points): 13 s on 4 vCPUs (Intel Xeon Platinum 8259CL).", "Our DFT code, r²SCAN DFPT Γ-point phonons, permittivity and Born charges with their ground state (18 atoms, 4×4×4 k-mesh, further k-points of its own for the field's response): 40 s on 16 vCPUs (AMD EPYC).", "pydefect, finite-size charge corrections, 20 runs: 2 to 4 s each on 4 vCPUs, summing to 44 s.", "Its runs, timed or not, include those on the perfect crystal, and the semilocal search for the defect's structures."]}}